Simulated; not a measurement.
{"formula": "Be2PN3", "space_group": "Cmc2_1", "property": "elastic stiffness", "method": {"name": "r²SCAN, from the stresses under strains of about 1% with the atoms relaxed, at 0 K", "program": "dft", "known_error": "In our tests of r²SCAN on semiconductors and insulators without moments, the bulk modulus was typically 6% from the measured one (167 crystals), and the shear modulus 4%, mostly too high (57)."}, "notes": ["The constants are the independent ones, in Voigt's notation, with x along a and y in the plane of a and b.", "The first three moduli are a polycrystal's, as Hill's means of Reuss's and Voigt's bounds, and they give the sound speeds and the Debye temperature. The hydrostatic bulk modulus is a single crystal's, in the limit of zero pressure. The minimum conductivity is Cahill's estimate of what vibrations alone would carry in the same solid fully disordered, at high temperature, and isn't the crystal's.", "An elastically stable crystal can still have unstable vibrations.", "The remaining notes are on the crystal's structure and ground state.", "The gap in r²SCAN is typically 20 to 30% too narrow, by our tests."], "structure": {"cell": {"a": 8.428, "b": 4.873, "c": 4.564}, "sites": [["Be", "8b", 0.1714, 0.1613, 0], ["P", "4a", 0, 0.3236, 0.484], ["N", "4a", 0, 0.3509, 0.8554], ["N", "8b", 0.16, 0.1733, 0.3794]], "relaxed_in": "r²SCAN", "starting_structure": "a calculated one, made by putting other elements into a structure from the Materials Project or the Crystallography Open Database and relaxing it with the learned potential PET-OMat"}, "values": {"bulk_modulus_GPa": 231, "shear_modulus_GPa": 195, "young_modulus_GPa": 456, "poisson_ratio": 0.17, "elastically_stable": true, "elastic_constants_GPa": {"C11": 507, "C12": 104, "C13": 68.8, "C22": 501, "C23": 72.0, "C33": 586, "C44": 180, "C55": 165, "C66": 189}, "density_g_per_cm3": 3.23, "hydrostatic_bulk_modulus_GPa": 231, "bulk_modulus_bounds_GPa": [231, 232], "shear_modulus_bounds_GPa": [193, 197], "universal_anisotropy_index": 0.1, "bulk_over_shear_modulus": 1.19, "young_moduli_along_x_y_z_GPa": [480, 474, 570], "linear_compressibilities_along_x_y_z_per_TPa": [1.48, 1.49, 1.35], "longitudinal_sound_speed_km_per_s": 12.3, "transverse_sound_speed_km_per_s": 7.77, "mean_sound_speed_km_per_s": 8.55, "debye_temperature_K": 1283, "minimum_lattice_thermal_conductivity_W_per_m_K": 3.9}, "ground_state": {"method": "r²SCAN", "program": "dft", "energy_above_hull_meV_per_atom": 0, "magnetic_order": "none"}, "run_times": {"this_property": ["r²SCAN relaxation in a fixed cell for the elastic constants, 6 runs (12 atoms, 216 k-points, 5 steps): 9 to 26 s each on 16 vCPUs (AMD EPYC), summing to 93 s."]}}